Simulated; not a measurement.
{"formula": "Ca2MnV2O8·2H2O", "space_group": "P-1", "property": "Bader charges", "method": {"name": "r²SCAN+U (U = 1.7 eV on Mn and 1 eV on V), with Bader's analysis of the density", "program": "our DFT code", "known_error": "In our tests on over 100 crystals, our DFT code's and VASP's mean charges of an element differed by 0.01 e in the median, and by about 0.3 e at most, in perchlorates, where our DFT code's match a calculation with all the electrons."}, "notes": ["Sites are numbered by element in the order of the structure's list, and are given only where an element's atoms differ by 0.05 e or more.", "A Bader charge is not an oxidation state: in a salt it's usually smaller, and in an alloy it also counts how the atoms share the space.", "Our own script averages the atoms' charges, and gives any maximum of the density on a bond between two like atoms of a non-metal or metalloid to those atoms.", "The remaining notes are on the crystal's structure and ground state.", "In our tests on oxides of divalent Mn or Ni, the gap in r²SCAN with a U was mostly too narrow, by up to 1.8 eV.", "r²SCAN+U can choose the wrong magnetic order, or give one to a crystal that really has none."], "caution": "The crystal's structure or ground state is in some doubt; see the notes after the results.", "structure": {"cell": {"a": 5.736, "b": 5.809, "c": 6.781, "alpha": 90.63, "beta": 75.35, "gamma": 72.05}, "sites": [["Ca", "2i", 0.3167, 0.4112, 0.7617], ["Mn", "1a", 0, 0, 0], ["V", "2i", 0.3526, 0.247, 0.2319], ["O", "2i", 0.0727, 0.148, 0.6976], ["O", "2i", 0.1161, 0.3, 0.104], ["O", "2i", 0.2953, 0.4795, 0.4137], ["O", "2i", 0.3686, 0.7497, 0.9364], ["O", "2i", 0.3893, 0.9794, 0.3343], ["H", "2i", 0.0776, 0.7476, 0.3399], ["H", "2i", 0.1933, 0.0577, 0.5668]], "relaxed_in": "r²SCAN+U (U = 1.7 eV on Mn and 1 eV on V)", "starting_structure": "a calculated one from the Open Quantum Materials Database"}, "values": {"mean_charges_e": {"Ca": 1.64, "Mn": 1.61, "V": 2.25, "O": -1.2, "H": 0.64}, "charges_of_unlike_sites_e": {"O1": -1.31, "O2": -1.23, "O3": -1.16, "O4": -1.19, "O5": -1.1}, "mean_basin_volumes_Å3": {"Ca": 11.9, "Mn": 9.9, "V": 7.4, "O": 15.2, "H": 1.6}}, "ground_state": {"method": "r²SCAN+U", "program": "our DFT code", "energy_above_hull_meV_per_atom": 0, "magnetic_order": "ferromagnetic", "kind_of_order_is_decided_in_this_method": false}, "notes_on_the_results": {"notes": ["The remaining notes are on the crystal's structure and ground state.", "The magnetic order is undecided, since the lowest states are too close to rank with confidence."]}, "run_times": {"this_property": ["Our DFT code, r²SCAN+U single point with Bader charges (19 atoms, 240 k-points, spin-polarised): 59 s on 16 vCPUs (Intel Xeon)."]}}